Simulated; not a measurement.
{"formula": "In3AsSe3", "space_group": "Cm", "property": "orbital make-up of the electronic states", "method": {"name": "r²SCAN+rVV10, with Löwdin's projections of the states", "program": "our DFT code", "known_error": "In our tests on 61 crystals, our DFT code and VASP agreed within 0.05 eV on a centre and 1 point on a share nine times in ten, but another choice of orbitals often changes a share by 10 to 60% of itself, and typically moves a centre by 0.1 eV, or by 0.3 for an early metal's d and 0.7 for a metal's p."}, "notes": ["Our DFT code projects the states on free atoms' orbitals, made orthogonal by Löwdin's method, and our own script averages over energy, so counts and shares are approximate.", "A shell's centre is the mean energy of the middle 80% of its filled states, over all its element's atoms, and its marks are the means around their 10% and 90% points. Its count includes its share of the bonds, so a formally empty shell has one too.", "Energies are from the valence-band top, and states are counted down to −17 eV. A shell may have gaps between its marks, so its centre is a mean and needn't be a level. Weight in a distant band can pull a mark far out, and the centre too.", "The shares of the highest filled and the lowest empty state are means over any states that are degenerate with them. Those within 0.3 eV can differ, since a flatter band nearby can outweigh that state.", "The rest of the states lies in shells that aren't named, such as most elements' outer s, or in no orbital, as between the atoms.", "These states are calculated without spin–orbit coupling, which would split In 5p and Se 4p."], "caution": "Some of these results are doubtful; see the notes after them.", "structure": {"cell": {"a": 13.843, "b": 4.15, "c": 7.223, "beta": 100.01}, "sites": [["In", "2a", 0, 0, 0], ["In", "2a", 0.2284, 0, 0.7636], ["In", "2a", 0.488, 0, 0.4963], ["As", "2a", 0.4214, 0, 0.8108], ["Se", "2a", 0.1847, 0, 0.0885], ["Se", "2a", 0.6791, 0, 0.5335], ["Se", "2a", 0.9122, 0, 0.299]], "relaxed_in": "r²SCAN+rVV10", "starting_structure": "a calculated one from the Materials Project"}, "values": {"filled_shells": {"In 5s": {"electrons_per_atom": 1.0, "centre_eV": -6.21, "lower_mark_eV": -12.3, "upper_mark_eV": -3.8}, "In 5p": {"electrons_per_atom": 1.6, "centre_eV": null, "lower_mark_eV": null, "upper_mark_eV": -1.7}, "As 4s": {"electrons_per_atom": 1.5, "centre_eV": -10.8, "lower_mark_eV": -12.6, "upper_mark_eV": -7.3}, "As 4p": {"electrons_per_atom": 3.8, "centre_eV": -2.76, "lower_mark_eV": -5.9, "upper_mark_eV": -1.1}, "Se 4p": {"electrons_per_atom": 4.5, "centre_eV": -2.67, "lower_mark_eV": -5.4, "upper_mark_eV": -0.9}}, "shares_within_0.3_eV_of_the_valence_band_top_percent": {"Se 4p": 84, "As 4p": 12, "In 5p": 2, "the rest": 2}, "shares_within_0.3_eV_of_the_conduction_band_bottom_percent": {"In 5s": 46, "Se 4p": 27, "As 4s": 8, "In 5p": 4, "As 4p": 3, "the rest": 11}, "shares_of_the_highest_filled_state_percent": {"Se 4p": 81, "As 4p": 17, "In 5p": 1, "the rest": 1}, "shares_of_the_lowest_empty_state_percent": {"In 5s": 52, "Se 4p": 24, "As 4s": 9, "In 5p": 3, "the rest": 12}}, "ground_state": {"method": "r²SCAN+rVV10", "program": "our DFT code", "energy_above_hull_meV_per_atom": 18, "magnetic_order": "none"}, "notes_on_the_results": {"notes": ["Part of In 5p lies far down, among the s bands, which pull its lower mark down to −12.8 eV, and can pull its centre too, which comes out at −5.01 eV, so neither is given as a value.", "At the conduction-band bottom the band is so light that few k-points lie near it, so the shares within 0.3 eV of it may be off by 10 points.", "The remaining notes are on the crystal's structure and ground state.", "In r²SCAN+rVV10, a gap as narrow as this crystal's is often half the real one, or less."]}, "run_times": {"this_property": ["Our DFT code, r²SCAN+rVV10 single point with density of states (7 atoms, 256 k-points, 1,568-point k-mesh for the density of states): 89 s on 16 vCPUs (AMD EPYC)."]}}